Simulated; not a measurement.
{"formula": "Ge", "crystal": "Ge", "space_group": "Fd-3m", "property": "how much a point defect lowers the lattice thermal conductivity", "of": {"defect": "Y on Ge's site", "site": "8a (0.125, 0.125, 0.125)", "charge": 1, "unpaired_electrons": 0, "guest's_distance_from_that_site_in_r²SCAN_Å": 0.87, "masses_amu": {"Y": 88.9, "Ge": 72.6}, "1e20_per_cm3_as_percent_of_the_atoms": 0.23}, "series": ["Defects on Ge's site in Ge, at a charge of +1, as scatterers of heat", "Y on Ge's site in Ge, at each charge, as a scatterer of heat", "Y on Ge's site in different crystals, at a charge of +1, as a scatterer of heat"], "method": {"programs": "VASP 6.6.1 for the forces, phono3py 4.13 for three-phonon scattering and the Boltzmann equation, FourPhonon 1.3 for four-phonon scattering, and our own scripts for the sum over the three lowest branches, isotope scattering (by Tamura's formula), relaxations, force constants and T-matrix", "steps": ["The defect's spin and starting structure were taken from a separate search of ours in VASP, among several structures.", "It was relaxed in r²SCAN in supercells of 64 and 216 sites, and from r²SCAN's structure in HSE06 and in PBEsol in 64, each at that method's own lattice constants, in a uniform background charge. Since one k-point can distort a defect in the small supercell, r²SCAN relaxed it there with 4 symmetric ones, and the force that one alone then leaves was taken out of the other two methods' relaxations. Its distances and stretching constants are given for the large supercell in r²SCAN, and for the small one in the other two.", "In each of those, force constants were calculated for the guest and its first neighbours, and for any far-moved or spin-bearing atoms and their neighbours, by moves of ±0.02 Å, with symmetry used for equivalent atoms. In r²SCAN's small supercell that was done for the nearest 19 atoms, out to about the second neighbours, and every method takes the outer ones' part from there. HSE06 and PBEsol take the change from the small supercell to the large one from r²SCAN. Further out, to about 11 Å, the change in the force constants comes from the defect's strain and the pure crystal's third-order constants.", "Each phonon's rate of scattering is the T-matrix's, which holds to all orders for one defect in an endless crystal (after Mingo and others, 2010). It's averaged over the defect's orientations, multiplied by the concentration, and added to the phonon's other rates. A rate that is given for a frequency is a weighted mean over the phonons within about 12% of it, each scaled to it as the fourth power (or within about 20% and as the square, for the pure crystal's). So near a sharp resonance it can be far from the rate at that very frequency. Mass and bonds interfere, so their separate parts don't add up to the whole. A resonance here is a frequency at which one scattering channel's phase shift rises through an odd multiple of π/2, where that channel scatters as strongly as it can. It may be sharp or very broad, and is counted only if the shift goes on by at least 0.1π before it falls back. The shifts are found with the crystal's spectrum smoothed over about 0.2% of its highest frequency, so a resonance that needs a sharper feature of that spectrum, such as a flat band's edge, isn't counted. In 200 tests on coarser grids of frequencies and wavevectors, 96% gave the same result within 3%. In the others the lowest resonance moved by up to 60%, or was found on only one grid.", "The pure crystal was relaxed in each method, at 0 K and with no thermal expansion. HSE06's was relaxed in r²SCAN with the hybrid's change in the forces and stress added, as found in a supercell of 64 atoms.", "Its harmonic force constants come from moving each atom by ±0.02 Å, in r²SCAN in a supercell of 216 atoms. HSE06's and PBEsol's are those, plus the method's own difference from r²SCAN in 64 atoms. Each supercell has one k-point, away from Γ, and a cutoff of 420 eV. The host's Ge has its d shell in the PAW core.", "Its third- and fourth-order constants were fitted to the forces in small, randomly shaken supercells, in r²SCAN and in PBEsol. HSE06 has no fit of its own. It takes r²SCAN's, with the third order multiplied by 1.01, the ratio of the two methods' cubic forces in one shaken supercell.", "The conductivity is the lattice's alone, with three-phonon, four-phonon and natural isotope scattering, and is a mean over directions unless one is named. Relaxation times were summed over a mesh of 29,791 wavevectors, except in the three lowest branches, which our own script summed over 6,000 distinct ones that crowd towards Γ. There the three- and four-phonon rates are interpolated, with the three-phonon ones near Γ calculated on meshes two and four times as fine. For longer waves than were calculated, both are taken to fall as the square of the frequency. What the full solution of the Boltzmann equation adds to the relaxation times' result was taken from a mesh of 9,261 wavevectors, and the tunnelling between branches was added."], "known_error": "This method missed our pass mark against measurements at 300 K. For 11 impurities that give few free carriers, r²SCAN's added thermal resistivity is typically off by a factor of 1.6, either way, where the mark was 1.5. The worst three are off by 2.5 to 3, and the conductivity itself typically by 22%. Of 21 pairs of their samples that differ clearly, 15 are in the right order. A twelfth impurity gave no result. It's much worse for dopants that give free carriers. For five in Si, 3C-SiC and GaN, the measured added resistivity is typically four times r²SCAN's, and can be far more, probably because the carriers' own scattering is left out. So these values aren't those of a crystal with that many free carriers. The change in the force constants is cut off beyond the nearest atoms, in every method alike. Against r²SCAN's own forces for a frozen sound wave, on ten dopants, that put the bonds' part of the scattering off by about 10% in the middle of the acoustic band, and by a typical factor of 1.5 (2.7 at worst) at the lowest frequencies tested, either way. Against published calculations of 12 defects, r²SCAN's added resistivity is within 40% for nine. For three shallow dopants it's about two to four times smaller than theirs, which we haven't explained."}, "results": {"r²SCAN": {"mean_conductivity_at_300_K_without_free_carriers_W_per_m_K": {"pure": 57.9, "1e17 per cm³": 57.7, "1e18 per cm³": 55.7, "1e19 per cm³": 45.4, "1e20 per cm³": 23.6, "1e21 per cm³": 7.37}, "defects_per_cm3_that_lower_it_by": {"a tenth": 3.2e+18, "half": 5.9e+19}, "with_1e20_defects_per_cm3": {"fall_at_300_K_percent": 59, "added_thermal_resistivity_at_300_K_m_K_per_kW": 25, "conductivity_at_300_K_with_part_of_the_scattering_W_per_m_K": {"the change of mass alone": 56.8, "the change of the bonds alone": 24.0}, "other_conductivities_W_per_m_K": {"at 200 K": {"pure": 90.7, "with_defects": 30.7}, "at 400 K": {"pure": 42.4, "with_defects": 19.5}, "at 600 K": {"pure": 27.0, "with_defects": 14.7}, "with boundaries that limit free paths to 20 nm, at 300 K": {"pure": 8.64, "with_defects": 5.67}, "with boundaries that limit free paths to 100 nm, at 300 K": {"pure": 19.9, "with_defects": 9.55}, "with boundaries that limit free paths to 1000 nm, at 300 K": {"pure": 37.5, "with_defects": 14.1}}, "below_which_half_of_the_heat_is_carried_by_relaxation_times_at_300_K": {"frequency_THz": {"pure": 1.7}, "free_path_nm": {"pure": 270}}, "mean_scattering_rates_of_phonons_at_300_K_per_ns": {"0.5 THz": {"by_their_mass_alone": 0.00055, "in_the_pure_crystal": 0.72}, "1 THz": {"by_their_mass_alone": 0.01, "in_the_pure_crystal": 3.2}, "1.5 THz": {"by_their_mass_alone": 0.079, "in_the_pure_crystal": 8.7}, "2 THz": {"by_their_mass_alone": 0.72, "in_the_pure_crystal": 21}, "3 THz": {"by_their_mass_alone": 1.4, "in_the_pure_crystal": 58}, "4 THz": {"by_their_mass_alone": 0.56, "in_the_pure_crystal": 55}}}, "lowest_resonance": {"frequency_THz": 1.1}, "the_guest's_neighbours": [{"to": "2 Ge", "distance_Å": 2.72, "stretching_constant_eV_per_Å2": 6.1}, {"to": "2 Ge", "distance_Å": 2.87, "stretching_constant_eV_per_Å2": 4.8}], "Ge's_neighbours_in_the_pure_crystal": [{"to": "4 Ge", "distance_Å": 2.46, "stretching_constant_eV_per_Å2": 6.8}], "principal_stiffnesses_against_moving_that_atom_alone_eV_per_Å2": {"Y": [3.9, 6.4, 13.4], "Ge in the pure crystal": [11.7, 11.7, 11.7]}}, "HSE06": {"mean_conductivity_at_300_K_without_free_carriers_W_per_m_K": {"pure": 63.6, "1e17 per cm³": 63.3, "1e18 per cm³": 61.1, "1e19 per cm³": 49.7, "1e20 per cm³": 25.5, "1e21 per cm³": 7.89}, "defects_per_cm3_that_lower_it_by": {"a tenth": 3.1e+18, "half": 5.6e+19}, "with_1e20_defects_per_cm3": {"fall_at_300_K_percent": 60, "added_thermal_resistivity_at_300_K_m_K_per_kW": 24, "conductivity_at_300_K_with_part_of_the_scattering_W_per_m_K": {"the change of mass alone": 62.3, "the change of the bonds alone": 26.0}, "other_conductivities_W_per_m_K": {"at 200 K": {"pure": 99.6, "with_defects": 33.1}, "at 400 K": {"pure": 46.5, "with_defects": 21.1}, "at 600 K": {"pure": 29.7, "with_defects": 15.9}, "with boundaries that limit free paths to 20 nm, at 300 K": {"pure": 8.86, "with_defects": 5.75}, "with boundaries that limit free paths to 100 nm, at 300 K": {"pure": 20.7, "with_defects": 9.71}, "with boundaries that limit free paths to 1000 nm, at 300 K": {"pure": 39.8, "with_defects": 14.5}}, "below_which_half_of_the_heat_is_carried_by_relaxation_times_at_300_K": {"frequency_THz": {"pure": 1.7}, "free_path_nm": {"pure": 320}}, "mean_scattering_rates_of_phonons_at_300_K_per_ns": {"0.5 THz": {"by_their_mass_alone": 0.00053, "in_the_pure_crystal": 0.64}, "1 THz": {"by_their_mass_alone": 0.0099, "in_the_pure_crystal": 2.8}, "1.5 THz": {"by_their_mass_alone": 0.074, "in_the_pure_crystal": 8.0}, "2 THz": {"by_their_mass_alone": 0.68, "in_the_pure_crystal": 18}, "3 THz": {"by_their_mass_alone": 1.5, "in_the_pure_crystal": 58}, "4 THz": {"by_their_mass_alone": 0.71, "in_the_pure_crystal": 53}}}, "lowest_resonance": {"frequency_THz": 1.0}, "the_guest's_neighbours": [{"to": "2 Ge", "distance_Å": 2.72, "stretching_constant_eV_per_Å2": 5.9}, {"to": "2 Ge", "distance_Å": 2.87, "stretching_constant_eV_per_Å2": 4.7}], "Ge's_neighbours_in_the_pure_crystal": [{"to": "4 Ge", "distance_Å": 2.46, "stretching_constant_eV_per_Å2": 7.2}], "principal_stiffnesses_against_moving_that_atom_alone_eV_per_Å2": {"Y": [4.1, 6.5, 12.9], "Ge in the pure crystal": [12.1, 12.1, 12.1]}}, "PBEsol": {"no_result": "Relaxed in PBEsol with one k-point, it left r²SCAN's structure, so it was relaxed again with 4 symmetric ones. Relaxed in PBEsol, in the small supercell with 4 symmetric k-points, its highest filled level lies only 0.05 eV below the lowest empty one of that spin. Its vibrations would then mix those levels, which force constants don't describe."}}, "structure": {"host": {"cell_in_Å": {"r²SCAN": {"a": 5.68}, "HSE06": {"a": 5.675}, "PBEsol": {"a": 5.701}}, "sites_in_r²SCAN": [["Ge", "8a", 0.125, 0.125, 0.125]], "origin_choice": 2, "starting_structure": "a measured one from the Crystallography Open Database"}, "the_guest's_place_in_r²SCAN_as_fractions_of_the_cell": [0.125, 0.125, 0.277], "nearby_atoms_in_r²SCAN_in_Å_from_the_guest_with_x_along_a_and_y_in_the_plane_of_a_and_b": [["Y", 0.0, 0.0, 0.0], ["Ge", 1.84, -1.84, 0.76], ["Ge", -1.85, 1.85, 0.76], ["Ge", 1.33, 1.34, -2.16], ["Ge", -1.34, -1.33, -2.16], ["Ge", 0.0, 2.91, 1.99], ["Ge", -2.91, 0.0, 1.99], ["Ge", 0.0, -2.91, 1.99], ["Ge", 2.91, 0.0, 1.99], ["Ge", 1.4, 1.4, 3.38], ["Ge", -1.4, -1.4, 3.38], ["Ge", -2.84, -2.84, -0.92], ["Ge", 2.84, 2.84, -0.92], ["Ge", -3.0, 3.0, -0.99], ["Ge", 3.0, -3.0, -0.99]]}, "notes": {"on all the methods": ["These values are for this defect alone, spread at random, with no clusters or precipitates. The higher concentrations may be far more than the crystal can dissolve.", "A charged defect comes with free carriers or with other defects that balance its charge, and their own scattering is left out, as is any heat that carriers conduct. For a shallow dopant, the free carriers can scatter more than the dopant does.", "In r²SCAN the guest has moved 0.9 Å off the site of the Ge that it replaces, so it isn't a plain substitution.", "Spin–orbit coupling is left out.", "In r²SCAN, the added resistivity at 1e20 per cm³ changes by 2.5% without the finest mesh of wavevectors, by relaxation times, and by 4.3% if the second neighbours' own force constants come from the strain alone.", "In the small supercell, one k-point leaves a force of up to 0.24 eV/Å in r²SCAN on the structure that was relaxed with several. So the defect feels its periodic images strongly there, and the other methods' differences from r²SCAN are less sure.", "The pure crystal's band gap closes, or nearly so, at Γ in PBEsol. The supercells' k-points avoid Γ, and have a gap.", "The pure crystal's own force constants and scattering rates were calculated once beforehand, in 178 core-hours, which the runs below leave out.", "VASP prints its BRMIX warning once in a charged cell's first, rough run, since that starts from neutral atoms' density. That one is harmless."], "on r²SCAN": ["Its highest filled level lies only 0.24 eV below the lowest empty one of that spin. The force constants are sensitive to that gap, and phonons may also scatter by exciting the electrons, which is left out.", "Left free, it lost some of the symmetry of r²SCAN's structure in the small supercell, but gained only 27 meV by that. The single k-point lacks that symmetry too and is the likely cause, so it was relaxed again with the symmetry held, and that is the structure used."], "on HSE06": ["An atom beside the defect is held so loosely that it would move by 0.18 Å (root mean square) along its softest direction at 300 K, against 0.08 Å in the pure crystal. Harmonic force constants describe that poorly, so these values are rough.", "Left free, it lost some of the symmetry of r²SCAN's structure in the small supercell, but gained only 7 meV by that. The single k-point lacks that symmetry too and is the likely cause, so it was relaxed again with the symmetry held, and that is the structure used."]}, "run_times": ["r²SCAN relaxation in VASP, 4 runs (64 to 216 atoms): 394 to 1,530 s each on 32 vCPUs (AMD EPYC, Intel Xeon).", "r²SCAN relaxation in VASP (64 atoms): 80 s on 16 vCPUs (Intel Xeon).", "r²SCAN force constants in VASP (64 atoms): 1,458 s on 16 vCPUs (AMD EPYC).", "the change in the force constants, and the supercell's stability, 4 runs: 2 s each on 4 vCPUs (AMD EPYC, Intel Xeon).", "r²SCAN force constants in VASP, 5 runs (216 atoms): 604 to 1,935 s each on 32 vCPUs (AMD EPYC, Intel Xeon).", "the change in the force constants, matched between the supercells, 2 runs: 2 s each on 4 vCPUs (Intel Xeon).", "the T-matrix, and the Boltzmann equation in phono3py, 2 runs: 287 to 319 s each on 16 vCPUs (Intel Xeon).", "the scattering's phase shifts, for any resonances, 2 runs: 76 to 78 s each on 16 vCPUs (Intel Xeon).", "HSE06 relaxation in VASP, 2 runs (64 atoms): 487 to 1,387 s each on 16 vCPUs (Intel Xeon).", "HSE06 force constants in VASP, 2 runs (64 atoms): 708 to 3,432 s each on 16 vCPUs (AMD EPYC).", "PBEsol relaxation in VASP, 3 runs (64 atoms): 100 to 410 s each on 16 vCPUs (AMD EPYC, Intel Xeon).", "PBEsol force constants in VASP (64 atoms): 1,530 s on 16 vCPUs (AMD EPYC).", "PBEsol relaxation in VASP, 2 runs (64 atoms): 240 to 350 s each on 32 vCPUs (Intel Xeon)."]}